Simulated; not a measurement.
{"formula": "Mn2Pt9Cu", "space_group": "P4/mmm", "property": "magnetocrystalline anisotropy and orbital moments", "method": {"name": "r²SCAN with spin–orbit coupling, in the projected form, by second variation, summed by tetrahedra", "program": "dft", "known_error": "On 20 ferromagnetic metals in our tests, given their measured structures and orders, it had the measured easy direction for 16 and the anisotropy constant within a factor of two for 10, but another order can reverse its sign. r²SCAN has no unique form for spins that can tilt. On 60 random magnets with small cells, in the DFT code but with smearing, older PAW data and coarser k-meshes, the spin–orbit part in its multicollinear form, which we trust less, differed from the projected form's by a median of 21%, and had the other sign for 6. In the projected form, second variation came within 10% of self-consistent runs for 56 of the 58 of those that had both."}, "notes": ["With so heavy an element, second variation can be a third off a self-consistent result.", "The anisotropy is for 0 K, and includes the dipolar energy. We haven't tested the orbital moments against measurements.", "An element's sites are numbered as they come in the structure.", "The remaining notes are on the crystal's structure and ground state.", "r²SCAN can give a metal moments that are too large, or that the real one lacks, and can choose the wrong order."], "structure": {"cell": {"a": 3.898, "c": 11.668}, "sites": [["Mn", "2g", 0, 0, 0.331], ["Pt", "1c", 0.5, 0.5, 0], ["Pt", "2e", 0, 0.5, 0.5], ["Pt", "2h", 0.5, 0.5, 0.3323], ["Pt", "4i", 0, 0.5, 0.1645], ["Cu", "1a", 0, 0, 0]], "relaxed_in": "r²SCAN", "starting_structure": "a calculated one from the Alexandria database"}, "values": {"anisotropy_constant_MJ_per_m3": -1.96, "anisotropy_energy_meV_per_magnetic_atom": -1.1, "easy_plane_at_right_angles_to": "c", "direction_is_clear_of_the_k_point_error": true, "orbital_moments_μB": {"spins along c": {"Mn": 0.024, "Pt2": 0.033, "Pt3": 0.025, "Pt4": 0.015}, "spins along a": {"Mn": 0.025, "Pt2": 0.032, "Pt3": 0.029, "Pt4": 0.02}}}, "ground_state": {"method": "r²SCAN", "program": "dft", "energy_above_hull_meV_per_atom": 3, "magnetic_order": "antiferromagnetic"}, "notes_on_the_results": {"notes": ["In the calculated order, spins are parallel out to 6.78 Å, and opposed in all of the Mn–Mn pairs at 7.72 Å and in none at 7.80 Å. The real crystal's pattern can be another.", "Spin–orbit coupling is added to the collinear state by second variation. In r²SCAN the spin moments within atomic spheres are Mn ±4.07, Pt2 ±0.25, Pt3 ±0.24, Pt4 ±0.14 μB.", "The spins lie in the plane at right angles to c. Along c they cost 1.08 meV per magnetic atom more, so K = −1.96 MJ/m³, to within about 0.13 from the k-points and how they are summed.", "In meV per magnetic atom, the energy along a less that along c is made of −0.88 from spin–orbit coupling in second variation with smearing, −0.08 from removing the smearing and −0.13 from the dipolar fields between the atoms (without a sample's shape). Half the change in each element's spin–orbit energy is Mn −0.02, Pt −0.80, Cu +0.02. That splits what two elements cause together equally between them, and would add up to the first part if second order were exact.", "Orbital moments are means over a site's atoms, projected on orthogonalised (Löwdin) atomic orbitals, in second variation, and positive where parallel to the atom's spin.", "The dipolar part is summed over the spin density of the run without spin–orbit coupling. It leaves out each atom's field on itself, taking an atom to be all the points that lie nearest to it.", "In its projected form, r²SCAN sees the spin density only along the direction that is being tested, so a tilt of the spins away from that direction has no exchange field.", "The finest k-mesh has 2,700 points. The directions' energies are summed on it by tetrahedra, which have no smearing but converge more slowly with the k-mesh. The density, the spin and orbital moments and the elements' shares have a Gaussian smearing of 0.1 eV. The PAW data and the cutoff, of 627 eV, are the defaults of the DFT code."]}, "run_times": {"this_property": ["r²SCAN single point (24 atoms, 100 k-points, spin-polarised): 68 s on 8 vCPUs (Intel Xeon).", "NumPy and SciPy, dipolar sum over the spin density: 16 s on 8 vCPUs (Intel Xeon).", "r²SCAN single point with force-theorem magnetic anisotropy, continued from the converged state, 3 runs (24 atoms, 100 k-points, spin-polarised): from 2.5 min to 16 min (2,700-point k-mesh for the non-self-consistent bands) on 8 vCPUs (Intel Xeon), summing to 26 min.", "Together these used 3.6 vCPU-hours."]}}